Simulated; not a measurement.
{"formula": "CaTiTa(PO4)3", "space_group": "R3c", "property": "electric field gradients and quadrupole couplings", "method": {"name": "r²SCAN+U (U = 1.4 eV on Ti)", "program": "dft", "known_error": "In our tests on 74 crystals, none a known magnet or with a U, 83 quadrupole couplings lay typically 10% from the measured ones, but small ones can be far off, and in four salts with nearly degenerate d orbitals Fe's Mössbauer splittings were mostly 1.6 to 3 times too large."}, "notes": ["The gradients are for atoms at rest. Vzz is the tensor's principal value of largest size. A coupling is the size of eQVzz/h, for the isotope's tabulated quadrupole moment Q (Stone, IAEA, INDC(NDS)-0833, 2021). A site's number counts its element's sites in the structure's order.", "Spin–orbit coupling is left out, which can move the gradients at and beside Ta. In our tests it moved some heavy elements' by next to nothing, and Bi's in Bi₂Se₃ by over half.", "The gradients are those of the magnetic state, whose order, uneven filling of the orbitals or slight distortion can give a site a gradient or an asymmetry that the structure's symmetry forbids. Where it makes a site's atoms differ, the largest is given. An NQR line leaves out the hyperfine field of that order, which would split it.", "The remaining notes are on the crystal's structure and ground state.", "The magnetic orders were compared without spin–orbit coupling, which is strong on Ta, and can change which is lowest.", "r²SCAN+U can choose the wrong magnetic order, or give one to a crystal that really has none."], "caution": "The crystal's structure or ground state is in some doubt; see the notes after the results.", "structure": {"cell": {"a": 8.803, "c": 21.59}, "sites": [["Ca", "6a", 0, 0, -0.0009], ["Ti", "6a", 0, 0, 0.1435], ["Ta", "6a", 0, 0, 0.3521], ["P", "18b", 0.0026, 0.2937, 0.2467], ["O", "18b", 0.0072, 0.1993, 0.189], ["O", "18b", 0.0212, 0.1901, 0.9145], ["O", "18b", 0.14, 0.4645, 0.9734], ["O", "18b", 0.1642, 0.4774, 0.247]], "relaxed_in": "r²SCAN+U (U = 1.4 eV on Ti)", "starting_structure": "a calculated one from the Materials Project"}, "values": {"sites": {"Ca": {"Vzz_1e21_V_per_m2": -4.33, "asymmetry": 0.0, "isotope": "43Ca", "quadrupole_coupling_size_MHz": 4.27, "highest_NQR_line_MHz": 0.915}, "Ti": {"Vzz_1e21_V_per_m2": -8.97, "asymmetry": 0.02, "Vzz_axis": "along c", "isotope": "49Ti", "quadrupole_coupling_size_MHz": 53.6, "highest_NQR_line_MHz": 11.5}, "Ta": {"Vzz_1e21_V_per_m2": -27.5, "asymmetry": 0.01, "isotope": "181Ta", "quadrupole_coupling_size_MHz": 2106, "highest_NQR_line_MHz": 451}, "P": {"Vzz_1e21_V_per_m2": -1.83, "asymmetry": 0.64}, "O1": {"Vzz_1e21_V_per_m2": 9.22, "asymmetry": 0.03, "isotope": "17O", "quadrupole_coupling_size_MHz": 5.71, "highest_NQR_line_MHz": 1.71}, "O2": {"Vzz_1e21_V_per_m2": 9.51, "asymmetry": 0.28, "isotope": "17O", "quadrupole_coupling_size_MHz": 5.89, "highest_NQR_line_MHz": 1.74}, "O3": {"Vzz_1e21_V_per_m2": 9.83, "asymmetry": 0.15, "isotope": "17O", "quadrupole_coupling_size_MHz": 6.08, "highest_NQR_line_MHz": 1.82}, "O4": {"Vzz_1e21_V_per_m2": 9.14, "asymmetry": 0.3, "isotope": "17O", "quadrupole_coupling_size_MHz": 5.66, "highest_NQR_line_MHz": 1.67}}}, "ground_state": {"method": "r²SCAN+U", "program": "dft", "energy_above_hull_meV_per_atom": 65, "magnetic_order": "antiferromagnetic"}, "notes_on_the_results": {"notes": ["The remaining notes are on the crystal's structure and ground state.", "The electrons with a U may settle in several states, and this is the lowest that a search found in this cell.", "The crystal has moments on Ta, which has no U, and in our tests on such compounds the gap in r²SCAN+U was typically a third of HSE06's."]}, "run_times": {"this_property": ["r²SCAN+U single point with electric field gradients (72 atoms, 54 k-points, spin-polarised): 4.6 min on 16 vCPUs (AMD EPYC)."]}}